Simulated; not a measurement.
{"formula": "BaPdF4", "space_group": "I4/mcm", "property": "surface energy and band edges", "of": {"face": "(1 0 0)", "termination": "2 F, with BaPd at 1.00 Å beneath it as cut"}, "method": {"name": "r²SCAN on a slab, with HSE06 for the band edges that are marked so", "program": "dft", "known_error": "In our tests on ten faces, ionisation energies were on average 0.4 eV off in HSE06 and 0.8 in r²SCAN, and up to 1.1 and 1.7 too low (MgO), and seven faces' affinities 0.3 and 0.4 eV off on average, and up to 0.9 and 1.2; the surface energy is untested."}, "notes": ["The cut breaks 11.9 Ba–F (2.67 Å) bonds per nm², for the two new faces together.", "The slab is bare and stoichiometric. A learned potential (PET-OMat) chose its cut and starting positions, from which r²SCAN relaxed it, with its middle held. A reconstruction may have been missed.", "The remaining notes are on the crystal's structure and ground state.", "In our tests on compounds of Rh, Ir, Pd, Pt or Au with oxygen or a halogen, the gap in r²SCAN was typically 30 to 50% narrower than HSE06's, which may itself be too wide."], "structure": {"cell": {"a": 6.181, "c": 10.881}, "sites": [["Ba", "4a", 0, 0, 0.25], ["Pd", "4d", 0, 0.5, 0], ["F", "16l", 0.1611, 0.6611, 0.128]], "relaxed_in": "r²SCAN", "starting_structure": "a calculated one from the Materials Project", "slab": {"atoms": 72, "thickness_A": 18.5, "surface_cell": {"a": 6.18, "b": 10.88, "gamma": 90.0}}}, "values": {"surface_energy_J_per_m2": 0.43, "ionisation_energy_eV": 6.15, "electron_affinity_eV": 4.25, "ionisation_energy_hse06_eV": 7.26, "electron_affinity_hse06_eV": 3.48, "gap_at_face_eV": 1.89, "tensile_surface_stress_averaged_over_directions_N_per_m": 0.1, "outer_atoms_move_out_from_slab_middle_A": {"F": -0.15}}, "ground_state": {"method": "r²SCAN", "program": "dft", "energy_above_hull_meV_per_atom": 0, "magnetic_order": "none"}, "run_times": {"this_property": ["The learned potential PET-OMat, first guess at the structure, which DFT may not use (12 atoms): 11 s on 4 vCPUs (AMD EPYC).", "The learned potential PET-OMat, screening and relaxations of candidate slabs, 3 runs (at most 128 atoms): from 1.7 min (1 face) to 12 min (12 faces) on 16 vCPUs (AMD EPYC), summing to 16 min.", "r²SCAN relaxation in a fixed cell, 8 runs (cell with vacuum): from 14 s (24 atoms, 9 k-points, 4 steps) to 80 s (72 atoms, 12 k-points, 6 steps) on 16 vCPUs (AMD EPYC), summing to 5.7 min.", "r²SCAN single point, 9 runs: from 11 s (12 atoms, 64 k-points) to 53 s (48 atoms, 4 k-points, cell with vacuum) on 4 vCPUs (AMD EPYC), summing to 4.7 min.", "r²SCAN single point, 7 runs (cell with vacuum): from 15 s (48 atoms, 6 k-points) to 53 s (72 atoms, 20 k-points) on 16 vCPUs (AMD EPYC), summing to 3.5 min.", "r²SCAN single point with band energies, 4 runs (cell with vacuum): from 28 s (36 atoms, 16 k-points, bands at 10 k-points) to 79 s (72 atoms, 20 k-points, bands at 16 k-points) on 16 vCPUs (AMD EPYC), summing to 4.0 min.", "r²SCAN single point with band energies, 2 runs (12 atoms, bands at 1 k-point): 8 s (32 k-points) and 12 s (75 k-points) on 4 vCPUs (AMD EPYC).", "HSE06 single point with band energies (12 atoms, 75 k-points, bands at 3 k-points): 25 s on 16 vCPUs (AMD EPYC).", "HSE06 single point, 4 runs (cell with vacuum): from 2.0 min (24 atoms, 4 k-points) to 39 min (48 atoms, 6 k-points) on 16 vCPUs (AMD EPYC), summing to 90 min.", "Together these used 32 vCPU-hours.", "These runs were for 4 cuts of its faces together."]}}